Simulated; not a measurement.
{"formula": "YAg5Te4", "space_group": "Immm", "property": "large polarons", "method": {"name": "r²SCAN+rVV10, by Fröhlich's model and Feynman's solution of it, from the band masses, the Born charges and the vibrations at Γ, with the response to a field in r²SCAN", "program": "dft", "known_error": "In our tests on six simple semiconductors and halides, the electrons' coupling lay within 20% of the value that follows from measurements in five (listed by Devreese, arXiv:cond-mat/0004497) and was half of it in CuCl (whose measured phonon we took from memory), and holes, edges of d or f bands and compounds of Pb, Bi or Po weren't tested."}, "notes": ["Spin–orbit coupling is left out. Where an edge is made of the levels of Te, other than s levels, it can change that carrier's mass severalfold, and the other values change with the mass.", "Masses are in electron masses, at the polar phonons' energy from each band edge, and α is the Fröhlich coupling. The model leaves out short-range forces, which can trap a carrier whatever its α.", "The remaining notes are on the crystal's structure and ground state.", "r²SCAN+rVV10 puts Cu's and Ag's filled d levels too high, so such a compound's gap is typically 0.6 to 1.1 eV too narrow, and can close."], "caution": "Some of these results are doubtful; see the notes after them.", "structure": {"cell": {"a": 4.428, "b": 8.355, "c": 14.779}, "sites": [["Ag", "2a", 0, 0, 0], ["Ag", "8l", 0, 0.2164, 0.3124], ["Y", "2d", 0.5, 0, 0.5], ["Te", "4h", 0, 0.2666, 0.5], ["Te", "4j", 0.5, 0, 0.2886]], "relaxed_in": "r²SCAN+rVV10", "starting_structure": "a calculated one from the Alexandria database"}, "values": {"electron_frohlich_coupling": null, "electron_polaron_binding_meV": null, "electron_polaron_mass_m_e": null, "hole_frohlich_coupling": null, "hole_polaron_binding_meV": null, "hole_polaron_mass_m_e": null, "mean_longitudinal_polar_phonon_meV": null}, "ground_state": {"method": "r²SCAN+rVV10", "program": "dft", "energy_above_hull_meV_per_atom": 90, "magnetic_order": "none"}, "notes_on_the_results": {"notes": ["A vibration at Γ is imaginary, at 23i cm⁻¹, so the crystal would distort. That vibration's kinetic energy is 47% Ag, 37% Te and 16% Y.", "ε∞ is 11.56. What follows is for the undistorted crystal, and leaves out any vibration that stays imaginary with the long wave's own field. By the others, 1/ε∞ − 1/ε₀, as a mean over directions, is 0.0366. The longitudinal polar modes that screen most lie between 9 and 20 meV. Of all this, only ε∞ counts as a value.", "Electrons, at Γ: the conductivity mass is 0.069, and α uses ⟨√m⟩² = 0.076. Summed over the polar modes, α is 0.30, and with a mean phonon of 16 meV the length √(ħ/2mω) is 55.8 Å. The polaron is bound by 4.8 meV, and its mass is 0.073. With the band's anisotropy, the coupling is taken to add to the polaron's mass as α = 0.33 would in a round band. By direction and band, the masses run from about 0.039 to 0.12 or more, so one mass stands for them only roughly. None of these numbers for the electrons counts as a value, since the crystal would distort.", "Holes, at Γ: the conductivity mass is 0.11, and α uses ⟨√m⟩² = 0.21. Summed over the polar modes, α is 0.48, and with a mean phonon of 16 meV the length √(ħ/2mω) is 33.9 Å. The polaron is bound by 7.8 meV, and its mass is 0.13. With the band's anisotropy, the coupling is taken to add to the polaron's mass as α = 0.87 would in a round band. By direction and band, the masses run from about 0.037 to 1.2 or more, so one mass stands for them only roughly. None of these numbers for the holes counts as a value, since the crystal would distort.", "With so narrow a calculated gap, ε∞ and a light band's mass can be far off, and the polarons' values with them."]}, "run_times": {"this_property": ["r²SCAN+rVV10 finite-difference Γ-point phonons with their ground state, 2 runs (10 atoms): 1.8 min (135 k-points) and 9.5 min (540 k-points) on 16 vCPUs (Intel Xeon).", "r²SCAN DFPT permittivity and Born charges with their ground state (10 atoms, 135 k-points, further k-points of its own for the field's response): 1.7 min on 16 vCPUs (Intel Xeon).", "r²SCAN+rVV10 single point with band energies (10 atoms, 96 k-points, bands at 56 k-points): 9 s on 16 vCPUs (Intel Xeon).", "Together these used 3.5 vCPU-hours."]}}